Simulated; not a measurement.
{"formula": "Cs2KLuCl6", "space_group": "Fm-3m", "property": "effective masses", "method": {"name": "r²SCAN+rVV10 without spin–orbit coupling or phonons, as the bare bands' conductivity masses, averaged over each edge's carriers at 300 K", "program": "The DFT code and BoltzTraP2 26.3.1", "known_error": "We have no test on bands as narrow as its holes', whose masses depend strongly on the functional, and whose real carriers often hop as small polarons, while in our tests the electrons' masses of 12 semiconductors were 8% off HSE06's."}, "notes": ["The distance to the next band is the least at one k-point, among the states within 0.1 eV of the edge.", "Spin–orbit coupling splits a degenerate valence top, and in our tests on nine cubic crystals made the holes' density-of-states mass 1.8 times lighter.", "The remaining notes are on the crystal's structure and ground state.", "The gap of a halide in r²SCAN+rVV10 is typically 25 to 35% too narrow, by our tests."], "structure": {"cell": {"a": 10.971}, "sites": [["Cs", "8c", 0.25, 0.25, 0.25], ["K", "4a", 0, 0, 0], ["Lu", "4b", 0.5, 0.5, 0.5], ["Cl", "24e", 0.2664, 0, 0]], "relaxed_in": "r²SCAN+rVV10", "starting_structure": "a calculated one from the Materials Project"}, "values": {"electron_mass_mₑ": 0.67, "electron_density_of_states_mass_mₑ": 0.68, "effective_density_of_conduction_states_at_300_K_per_cm3": 1.4e+19, "conduction_bottom_at": "Γ", "distance_to_the_next_conduction_band_eV": 0.0, "hole_mass_mₑ": 3.1, "hole_density_of_states_mass_mₑ": 11, "effective_density_of_valence_states_at_300_K_per_cm3": 8.7e+20, "valence_top_at": "Γ", "distance_to_the_next_valence_band_eV": 0.0}, "ground_state": {"method": "r²SCAN+rVV10", "program": "dft", "energy_above_hull_meV_per_atom": 6, "magnetic_order": "none"}, "notes_on_the_results": {"notes": ["Three bands meet at the valence top, to within 5 meV."]}, "run_times": {"this_property": ["r²SCAN+rVV10 single point with band energies, 2 runs (10 atoms, 3×3×3 k-mesh): 10 s (bands at 8 k-points) and 11 s (bands at 16 k-points) on 4 vCPUs (Intel Xeon).", "r²SCAN+rVV10 single point with band energies, 4 runs (10 atoms, 3×3×3 k-mesh): from 7 s (bands at 76 k-points) to 38 s (bands at 320 k-points) on 16 vCPUs, summing to 81 s.", "BoltzTraP2, band interpolation and Boltzmann transport (10 atoms, 13 bands, 167 irreducible k-points): 12 s on 4 vCPUs (AMD EPYC).", "Together these used 24 vCPU-minutes."]}}